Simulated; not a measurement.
{"formula": "Sc6Mg3O", "space_group": "R-3m", "property": "magnetic moments under pressure", "method": {"name": "r²SCAN, from cells of slightly less and more volume with the shape and atoms relaxed, at 0 K", "program": "dft", "known_error": "In our tests of r²SCAN on three strongly magnetic metals, the net moment's fall with pressure was within 12% of the measured one in two of them, but three times too small in YFe₂, and in 29 crystals whose d ln m/d ln V was 1 or more, another meta-GGA found no magnetic order in half, and typically differed by a factor of two in the rest."}, "caution": "Some of these results are doubtful; see the notes after them.", "values": {"log_moment_slope_with_log_volume": 0.3, "hydrostatic_bulk_modulus_GPa": 58.1}, "structure": {"cell": {"a": 9.685, "c": 15.794}, "sites": [["Sc", "18h", 0.1084, 0.8916, 0.4186], ["Sc", "18h", 0.1111, 0.8889, 0.0788], ["Mg", "18h", 0.1089, 0.8911, 0.7523], ["O", "3a", 0, 0, 0], ["O", "3b", 0, 0, 0.5]], "relaxed_in": "r²SCAN", "starting_structure": "a calculated one from the Alexandria database"}, "ground_state": {"method": "r²SCAN", "program": "dft", "energy_above_hull_meV_per_atom": 82, "magnetic_order": "ferromagnetic", "kind_of_order_is_decided_in_this_method": false}, "notes_on_the_results": {"notes": ["With 2% less and more volume (steps of 0.02 in ln V), and the shape and atoms relaxed, in the same magnetic order, the pressure changes by +1.21 and −1.11 GPa, which is a bulk modulus of 58.1 GPa. Each 1% of volume changes a by 0.34% and c by 0.33%.", "The integral of the spin density's size, which is 0.46 μB per atom, changes by −0.70% when squeezed and by +0.50% when stretched, so d ln m/d ln V is 0.30. The net moment changes by −0.029 and +0.021 μB per formula unit.", "Its elastic constants didn't settle whether the structure is mechanically stable, and these results are for it with its symmetry kept.", "The remaining notes are on the crystal's structure and ground state.", "The magnetic order is undecided, since the lowest states are too close to rank with confidence. DFT often gives a metal weak moments that the real one lacks, so this one's may not be real."]}, "run_times": {"this_property": ["r²SCAN relaxation in a fixed cell, 7 runs (20 atoms, 200 k-points, spin-polarised): from 39 s (1 step) to 2.0 min (3 steps) on 16 vCPUs, summing to 8.9 min."]}}